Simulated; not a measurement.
{"formula": "Sc6Mg7", "space_group": "R-3m", "property": "electric field gradients and quadrupole couplings", "method": {"name": "r²SCAN", "program": "dft", "known_error": "In our tests on 74 crystals, 83 quadrupole couplings of various elements lay typically 10% from the measured ones, and within 25% four times in five, though small ones can be far off."}, "notes": ["The gradients are for atoms at rest. Vzz is the tensor's principal value of largest size. A coupling is the size of eQVzz/h, for the isotope's tabulated quadrupole moment Q (Stone, IAEA, INDC(NDS)-0833, 2021). A site's number counts its element's sites in the structure's order."], "caution": "Some of these results are doubtful; see the notes after them.", "structure": {"cell": {"a": 5.792, "c": 31.765}, "sites": [["Sc", "6c", 0, 0, 0.1654], ["Sc", "6c", 0, 0, 0.3494], ["Sc", "6c", 0, 0, 0.4545], ["Mg", "3a", 0, 0, 0], ["Mg", "18h", 0.1644, 0.8356, 0.743]], "relaxed_in": "r²SCAN", "starting_structure": "a calculated one from the Alexandria database"}, "values": {"sites": {"Sc1": {"Vzz_1e21_V_per_m2": 0.2, "asymmetry": 0.0, "Vzz_axis": "along c", "isotope": "45Sc", "quadrupole_coupling_size_MHz": 1.08, "highest_NQR_line_MHz": 0.231}, "Sc2": {"Vzz_1e21_V_per_m2": 0.13, "asymmetry": 0.0, "Vzz_axis": "along c (towards a neighbouring Sc)", "isotope": "45Sc", "quadrupole_coupling_size_MHz": 0.685, "highest_NQR_line_MHz": 0.147}, "Sc3": {"Vzz_1e21_V_per_m2": 3.12, "asymmetry": 0.0, "Vzz_axis": "along c (towards a neighbouring Sc)", "isotope": "45Sc", "quadrupole_coupling_size_MHz": 16.6, "highest_NQR_line_MHz": 3.55}, "Mg1": {"Vzz_1e21_V_per_m2": 0.82, "asymmetry": 0.0, "isotope": "25Mg", "quadrupole_coupling_size_MHz": 3.95, "highest_NQR_line_MHz": 1.18}, "Mg2": {"Vzz_1e21_V_per_m2": 0.55, "asymmetry": 0.21, "isotope": "25Mg", "quadrupole_coupling_size_MHz": 2.62, "highest_NQR_line_MHz": 0.78}}}, "ground_state": {"method": "r²SCAN", "program": "dft", "energy_above_hull_meV_per_atom": 75, "magnetic_order": "none"}, "notes_on_the_results": {"notes": ["At Sc2, a coarser mesh of k-points changes the gradient by 8%.", "At Mg1 and Mg2, a coarser mesh of k-points may change the gradient by up to a quarter, or by 0.04 × 10²¹ V/m² where it is small."]}, "run_times": {"this_property": ["r²SCAN single point with electric field gradients (13 atoms, 722 k-points): 7 s on 16 vCPUs (AMD EPYC).", "r²SCAN single point with electric field gradients (13 atoms, 338 k-points): 27 s on 4 vCPUs (Intel Xeon).", "Together these used 3.7 vCPU-minutes."]}}